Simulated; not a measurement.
{"formula": "BaSr3Ti4O12", "space_group": "P4/mmm", "property": "surface energy and band edges", "of": {"face": "(1 0 1)", "terminations": ["O (out of TiO2), with Sr (out of SrO) at 0.46 Å, O (out of TiO2) at 0.94 Å, Sr (out of SrO) at 1.41 Å, TiO2 at 1.90 Å and SrO at 2.36 Å beneath it as cut", "O (out of SrO), with TiO (out of TiO2) at 0.49 Å, O (out of SrO) at 0.96 Å, TiO (out of TiO2) at 1.43 Å and BaO at 1.91 Å beneath it as cut"]}, "method": {"name": "r²SCAN on a slab, with HSE06 for the band edges that are marked so", "program": "dft", "known_error": "In our tests on ten faces, ionisation energies were on average 0.4 eV off in HSE06 and 0.8 in r²SCAN, and up to 1.1 and 1.7 too low (MgO), and seven faces' affinities 0.3 and 0.4 eV off on average, and up to 0.9 and 1.2; the surface energy is untested."}, "notes": ["The band edges are the crystal's own, and leave out the face's states in the gap, which either side may hold.", "The cut isn't flat, but goes round some atoms.", "The slab's two sides differ, so its energy and stress are their means, and any pair of numbers is in the order of the terminations.", "The slab is bare and stoichiometric. A learned potential (PET-OMat) chose its cut and starting positions, from which r²SCAN relaxed it, with its middle held. A reconstruction may have been missed.", "The remaining notes are on the crystal's structure and ground state.", "The gap in r²SCAN is typically 20 to 30% too narrow, by our tests."], "caution": "Some of these results are doubtful; see the notes after them.", "structure": {"cell": {"a": 3.929, "c": 15.716}, "sites": [["Ba", "1a", 0, 0, 0], ["Sr", "1b", 0, 0, 0.5], ["Sr", "2g", 0, 0, 0.2524], ["Ti", "2h", 0.5, 0.5, 0.1288], ["Ti", "2h", 0.5, 0.5, 0.3762], ["O", "1c", 0.5, 0.5, 0], ["O", "1d", 0.5, 0.5, 0.5], ["O", "2h", 0.5, 0.5, 0.2522], ["O", "4i", 0, 0.5, 0.1305], ["O", "4i", 0, 0.5, 0.3762]], "relaxed_in": "r²SCAN", "starting_structure": "a calculated one from the Materials Project", "slab": {"atoms": 100, "thickness_A": 19.1, "surface_cell": {"a": 3.93, "b": 16.2, "gamma": 90.0}}}, "values": {"mean_surface_energy_J_per_m2": 1.31, "ionisation_energy_eV": [4.41, 6.62], "electron_affinity_eV": [2.19, 4.39], "ionisation_energy_hse06_eV": [5.11, 7.3], "electron_affinity_hse06_eV": [1.82, 4.02], "filled_surface_states_above_valence_top_eV": 0.97, "mean_tensile_surface_stress_averaged_over_directions_N_per_m": 0.9, "outer_atoms_move_out_from_slab_middle_A": [{"O": -0.12}, {"O": -0.08}]}, "ground_state": {"method": "r²SCAN", "program": "dft", "energy_above_hull_meV_per_atom": 4, "magnetic_order": "none"}, "notes_on_the_results": {"notes": ["The surface stress isn't converged with thickness: a thinner slab gives 1.1 N/m.", "The cut breaks 18.9 Sr–O (2.74 to 2.78 Å), 9.4 Ba–O (2.78 to 2.84 Å) and 7.9 Ti–O (1.96 to 2.02 Å) bonds per nm², for the two new faces together.", "Another cut of this face gives 1.2 J/m².", "Another cut of this face gives 1.23 J/m²."]}, "run_times": {"this_property": ["The learned potential PET-OMat, first guess at the structure, which DFT may not use (20 atoms): 9 s on 4 vCPUs (AMD EPYC).", "The learned potential PET-OMat, screening and relaxations of candidate slabs, 3 runs (at most 128 atoms): from 60 s (1 face) to 7.8 min (14 faces) on 16 vCPUs, summing to 11 min.", "r²SCAN single point, 9 runs: from 9 s (20 atoms, 16 k-points, cell with vacuum) to 40 s (40 atoms, 36 k-points, cell with vacuum) on 4 vCPUs (AMD EPYC), summing to 3.6 min.", "r²SCAN single point, 15 runs: from 16 s (60 atoms, 4 k-points, cell with vacuum) to 5.8 min (100 atoms, 56 k-points, cell with vacuum) on 16 vCPUs (AMD EPYC), summing to 23 min.", "r²SCAN relaxation in a fixed cell (20 atoms, 25 k-points, cell with vacuum, 5 steps): 19 s on 4 vCPUs (AMD EPYC).", "r²SCAN relaxation in a fixed cell, 9 runs (cell with vacuum): from 14 s (40 atoms, 25 k-points, 6 steps) to 6.4 min (200 atoms, 3 k-points, 9 steps) on 16 vCPUs, summing to 18 min.", "r²SCAN single point with band energies, 5 runs (cell with vacuum): from 29 s (40 atoms, 36 k-points, bands at 23 k-points) to 9.1 min (200 atoms, 6 k-points, bands at 14 k-points) on 16 vCPUs (AMD EPYC), summing to 24 min.", "r²SCAN single point with band energies (20 atoms, 36 k-points, bands at 1 k-point): 8 s on 4 vCPUs (AMD EPYC).", "HSE06 single point with band energies (20 atoms, 36 k-points, bands at 1 k-point): 22 s on 16 vCPUs (AMD EPYC).", "HSE06 single point, 3 runs (cell with vacuum): from 53 s (20 atoms, 16 k-points) to 17 min (60 atoms, 4 k-points) on 16 vCPUs (AMD EPYC), summing to 29 min.", "HSE06 single point, 2 runs (120 atoms, 2 k-points, cell with vacuum): 54 to 58 min each on 32 vCPUs (Intel Xeon).", "Together these used 88 vCPU-hours.", "These runs were for 5 cuts of its faces together."]}}